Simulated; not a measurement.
{"step": "Rh(cod)(Cp)* → Rh(cyclo[CCHCHCHCH])(cod)* + H*", "covered_by": "H*, 20 in the cell, or 11.2 a nm²", "abbreviations": {"cod": "1,5-cyclooctadiene, C8H12", "Cp": "cyclopentadienyl, C5H5"}, "face": "Rh(211)", "about": "Part of a network of reactions for the thermal atomic layer deposition of Rh on itself. The slab was cut from the crystal at rev-vdW-DF2's lattice (a = 3.811 Å), and is 8.4 Å thick, with its lowest 50% of atoms held. It has (111) terraces three atoms wide, between (100) steps. In rev-vdW-DF2's tests of this slab with Cl, CO and an adatom, a finer k-mesh than the energies' moved an energy of adsorption by up to 0.02 eV (1.3%), a wider cell (where the site was the same) by 0.006 eV (0.4%), and more held layers by 0.03 eV (1.7%), where the percentages are of those energies' mean size. The clean slab has no moment in rev-vdW-DF2, but r²SCAN+rVV10 has a magnetic state that is 2 meV an atom lower, which isn't used.", "method": "Plane-wave PAW DFT in our DFT code. rev-vdW-DF2 made the structures and vibrations, from starts that learned potentials proposed, and r²SCAN+rVV10, optB88-vdW and RPBE are single points on those structures. optB88-vdW is close kin to rev-vdW-DF2, so their agreement shows little. RPBE has no dispersion, so it binds large fragments too weakly, to the slab and to each other. A star marks what is adsorbed. Energies are electronic, with no zero-point energy unless they say so. PET-MAD ran with D3 dispersion. The slab is Rh120, with its lowest 60 atoms held, in a cell of 1.78 nm² by 27.5 Å, with a dipole correction. Its k-mesh is 2×2 shifted for structures and 2×2 shifted for energies, which are extrapolated from a Gaussian smearing of 0.2 eV. Each energy had a search for lower electronic states. rev-vdW-DF2's also tested for a magnet, and the other methods have spin only where it found one. In a bond or a structure the slab's atoms are marked (s) and the layer's (l), and z is from the slab's highest atom under the layer alone. Atoms count as bonded within 1.22 times the sum of their covalent radii plus 0.1 Å, and hollows of different stacking aren't told apart. Wavenumbers are with the slab held still, so by the reduced mass the stretch of a bond to one of its atoms is too low, by up to about half where that atom is much the lighter. The layer is held still too, so the stretch of a heavy atom's bond to one of its light atoms can be several times too low. The layer's copies are spectators, and whatever the equation names is added to them. Every structure has that same count, which stay whole on the slab but are arranged anew, and its energy is taken against the layer alone, as its own search arranged it, which needn't be the lowest way. What is added can squeeze the spectators into the rest of a small cell, which can cost more than on a wide face at this coverage. Only a metal atom that is added, bare or in a complex, may bond to spectators, and not if one of its ligands is their like. Any other bond to one counts as another species, and so as another step. Whether such a layer would form, or last at a process's temperature, isn't tested here. Each reactant and product is at its lowest found, in a cell of its own with the whole layer. But Rh(cod)(Cp)* was sought by landing the free molecule, so a lower form may lie behind a barrier. A path may pass through such a form, and the values still count from the given one.", "the_layer_alone_in_rev-vdW-DF2": {"copies_by_their_bonds": {"H to 2 Rh": 10, "H to 3 Rh": 10}}, "search": "The learned potential PET-MAD began 18 scans and 40 guesses with the bonds half made, tried tops in 80 further arrangements of the spectators, and refined the lowest. DFT tried 3 of its lowest paths, and a lower one may exist. Moves between sites, of the spectators too, are taken to be faster than the step.", "known_errors": ["Against 15 barriers of small molecules on Ru, Rh, Ir and NiAl, derived from measurements (three are those of functionals that match molecular beams, one of them RPBE), the mean absolute error was 0.41 eV (46% of the mean size) in rev-vdW-DF2, 0.50 (55%) in r²SCAN+rVV10, 0.35 (39%) in optB88-vdW and 0.16 (18%) in RPBE. On average rev-vdW-DF2 put the 7 from the gas 0.56 eV (77%) too low, the 5 splittings on the surface 0.29 eV (31%) too low and the 3 recombinations 0.28 eV (22%) too high. In rev-vdW-DF2, 29 differences between them of over 0.2 eV (0.87 on average) were 58% off, and 86% had the right sign. So rev-vdW-DF2 missed our pass mark (0.2 eV and 25%, with differences under 50% off and 85% right in sign). RPBE met it. Trends between faces are barely tested. No measured case had a halogen, a precursor or a large ligand, or was on Mo or a silicide.", "In all 26 whole reactions that were checked against tabulated enthalpies (of metal halides, carbonyls and RuO₄), all four methods put the way from the gaseous precursor to the film too far uphill, by a mean 1.6 to 1.9 eV a molecule (47% to 57% of the mean size). Their spread doesn't show this error, and how it's shared among the steps is unknown.", "That check is of clean faces. Among spectators only two values were checked, water's binding among O on Ru and CO's barrier to burning among O on Rh (with 0.44 of a layer, against the measured 0.5), and the mean absolute error was 0.18 eV (20% of the mean size) in rev-vdW-DF2, 0.33 (37%) in r²SCAN+rVV10, 0.18 (21%) in optB88-vdW and 0.27 (30%) in RPBE. These are too few for a pass.", "A lower arrangement may exist. A fragment that is no step's reactant has seldom had such a start.", "Of 161 random states and tops on covered faces, a search twice as long from another seed found one lower by over 0.1 eV for 29 (18%), by 1.12 eV at most, and only a higher one for 25. It found one for 1 of the 2 that had none.", "In 14 random cases with no spin in the narrower cells, VASP's r²SCAN+rVV10 gave the saddles' heights over their two ends within 0.008 eV of this program's on average (1.0% of their mean size), and 0.04 eV at worst."], "outcome": "The top is a saddle that was converged on DFT's forces, with a negative curvature along its mode. DFT relaxations from its two sides gave the structures before and after it. Those could stop at 0.05 eV/Å, so either may be a shelf and no true minimum.", "top_above_the_reactants_eV": {"covered": {"rev-vdW-DF2": 1.15, "r²SCAN+rVV10": 1.08, "optB88-vdW": 1.52, "RPBE": 1.86, "range": "0.78 eV, 56% of their mean size (0.44 eV without RPBE)"}, "clean": {"rev-vdW-DF2": 0.47, "r²SCAN+rVV10": 0.38, "optB88-vdW": 0.62, "RPBE": 0.48}}, "top_above_the_free_molecule_eV": {"covered": {"rev-vdW-DF2": -1.24, "r²SCAN+rVV10": -1.94, "optB88-vdW": -0.91, "RPBE": 2.33, "range": "4.27 eV, 266% of their mean size (1.03 eV without RPBE)", "signs": "differ, but only by RPBE's"}, "clean": {"rev-vdW-DF2": -2.7, "r²SCAN+rVV10": -3.38, "optB88-vdW": -2.45, "RPBE": 0.66}}, "rise_of_the_top_from_the_clean_face_eV": {"rev-vdW-DF2": 1.45, "r²SCAN+rVV10": 1.44, "optB88-vdW": 1.54, "RPBE": 1.67, "range": "0.23 eV, 15% of their mean size (0.10 eV without RPBE)", "signs": "agree"}, "entrance": "PET-MAD pressed the molecule through the layer onto the slab and lifted it off in several ways, and DFT relaxed only the highest point of the lowest one or two, with the height of its centre held and springs that keep its bonds from stretching far, which can raise it. A point whose layer then moved by over 0.8 Å is passed over, so the easiest way in may be lower. It lay 2.2 Å from the slab, and at -0.85 eV against the free molecule in rev-vdW-DF2. So no clear barrier over the gas was seen, but the potential may hide one further in. The layer moved by up to 0.6 Å in that relaxation, so a point further in may lie higher.", "rates": {"about": "By transition-state theory, at kT/h over the highest in free energy of the top and the two sides, with no tunnelling, diffusion or count of equivalent paths. Where two fragments meet, a constant is per site, and is to be multiplied by both coverages. The adsorbate's atoms vibrate harmonically on a rigid slab, with imaginary modes and those under 50 cm⁻¹ raised to that, which understates the entropy of what is loosely bound. They leave out the layer's own vibrations and the entropy of its arrangements. The products apart have no energy here, so no rise to them is counted.", "°C": [200, 300, 400], "forward": {"rev-vdW-DF2_zero_point_change_to_the_top_eV": -0.22, "rev-vdW-DF2_prefactor_over_the_top_at_300_°C_per_s": "2.0e+12", "log10_rate_constant_per_s": {"rev-vdW-DF2": [2.3, 4.1, 5.4], "r²SCAN+rVV10": [3.0, 4.7, 5.9], "optB88-vdW": [-1.6, 0.9, 2.6], "RPBE": [-5.3, -2.1, 0.1], "range": [8.3, 6.8, 5.8], "range_without_RPBE": [4.6, 3.8, 3.3]}}, "from_the_gas": {"about": "Of an ideal gas that is trapped at every collision, and then either leaves or takes this step, on 15 sites a nm². It assumes a free way to where the path begins, which may be a ready hole in the layer, so the real chance may be orders of magnitude lower.", "collisions_per_site_and_s_at_10_Pa": [4900.0, 4400.0, 4100.0], "log10_chance_per_collision_if_the_way_in_is_free": {"rev-vdW-DF2": [0.0, 0.0, 0.0], "r²SCAN+rVV10": [0.0, 0.0, 0.0], "optB88-vdW": [0.0, 0.0, 0.0], "RPBE": [-29.5, -25.4, -22.5], "range": [29.5, 25.4, 22.5], "range_without_RPBE": [0.0, 0.0, 0.0]}}}, "in_rev-vdW-DF2": {"apart": {"Rh(cod)(Cp)*": "Rh to 3 Rh; C to 1 Rh (×4)", "H*": "H to 2 Rh"}, "along_the_path": {"before": {"eV_against_the_top_on_the_structures_mesh": -0.81, "parting_C26–H27_Å": 1.1, "bonded": "Rh to 5 Rh; C to 1 Rh (×5)"}, "top": {"eV_against_the_top_on_the_structures_mesh": 0.0, "parting_C26–H27_Å": 1.59, "bonded": "Rh to 5 Rh; C to 1 Rh (×4); C to 2 Rh; H to 1 Rh"}, "after": {"eV_against_the_top_on_the_structures_mesh": -0.4, "parting_C26–H27_Å": 2.32, "bonded": "Rh to 5 Rh; C to 1 Rh (×3); C to 2 Rh (×2); H to 3 Rh"}}, "at_the_top": {"bonds_to_the_slab_Å": {"Rh1–Rh(s)": [2.61, 2.69, 2.69, 2.79, 2.81], "C2–Rh(s)": [2.14], "C22–Rh(s)": [2.08], "C24–Rh(s)": [2.26], "C26–Rh(s)": [2.02, 2.24], "H27–Rh(s)": [1.64], "C30–Rh(s)": [2.29]}, "own_bonds_Å": {"Rh1–C4": 2.19, "C2–C4": 1.47, "C4–C6": 1.53, "C6–C9": 1.53, "Rh1–C12": 2.24, "C9–C12": 1.51, "Rh1–C14": 2.25, "C12–C14": 1.4, "C14–C16": 1.5, "C2–C19": 1.51, "C16–C19": 1.54, "C22–C24": 1.46, "C24–C26": 1.44, "Rh1–C28": 2.15, "C26–C28": 1.5, "C22–C30": 1.45, "C28–C30": 1.51}, "bader_charge_e": -0.12, "bader_charges_e": {"Rh1": 0.28, "C2": -0.07, "C4": -0.09, "C6": 0.05, "C9": 0.05, "C12": -0.08, "C14": -0.1, "C16": 0.04, "C19": 0.04, "C22": -0.09, "C24": -0.1, "C26": -0.17, "C28": -0.08, "C30": -0.13}, "work_function_eV": {"the_layer_alone": 5.7, "with_it": 4.49}, "wavenumbers_cm-1": "891i 68 81 100 127 136 148 172 184 204 221 232 257 267 271 296 308 318 334 369 382 447 507 519 554 563 576 625 670 723 747 750 769 780 784 805 817 849 854 858 883 895 932 939 954 967 980 1000 1009 1012 1024 1044 1090 1106 1119 1135 1151 1177 1185 1218 1224 1246 1262 1282 1294 1302 1309 1314 1332 1345 1348 1407 1418 1431 1452 1478 1752 2852 2874 2881 2888 2902 2903 2927 2929 2938 2964 2971 2989 2991 3029 3055 3090", "to_the_nearest_spectators_Å": ["H18–H(l) 2.13", "H3–H(l) 2.20", "H25–H(l) 2.34"], "structure_Å": "Rh1 0.00 0.00 0.94; C2 -2.26 1.20 2.25; H3 -3.34 1.12 2.44; C4 -1.55 -0.08 2.49; H5 -2.24 -0.91 2.26; C6 -0.90 -0.35 3.85; H7 -0.77 -1.43 3.95; H8 -1.63 -0.06 4.64; C9 0.45 0.34 4.07; H10 1.11 -0.31 4.66; H11 0.33 1.27 4.66; C12 1.12 0.70 2.76; H13 2.13 0.32 2.59; C14 0.73 1.83 2.03; H15 1.50 2.24 1.36; C16 -0.28 2.87 2.45; H17 0.19 3.46 3.26; H18 -0.40 3.56 1.61; C19 -1.68 2.43 2.91; H20 -2.37 3.28 2.76; H21 -1.68 2.24 4.00; C22 -0.11 -4.36 1.67; H23 -0.33 -5.19 2.35; C24 1.18 -4.23 0.99; H25 1.96 -5.00 1.09; C26 1.41 -2.83 0.72; H27 2.97 -2.65 0.92; C28 0.43 -2.03 1.52; H29 0.93 -1.75 2.48; C30 -0.66 -3.03 1.80; H31 -1.42 -2.84 2.56; Rh(s) -0.20 1.48 -1.44; Rh(s) 0.31 -1.14 -1.48; Rh(s) 2.15 0.61 -0.73; Rh(s) -2.31 1.10 0.11; Rh(s) -1.83 -1.61 0.01; Rh(s) -1.38 -4.29 0.03; Rh(s) 0.85 -3.83 -1.20; Rh(s) 2.73 -2.08 -0.60; H(l) -1.42 2.69 -0.04; H(l) -4.13 0.68 0.44; H(l) 4.00 -5.97 0.47"}}, "notes": ["In RPBE the reactant lies above the free molecule at this structure, so barriers and rates from that state mean little there."], "doubts": ["Some of these results are doubtful; see the notes after them."], "notes_on_the_results": {"doubts": ["Rh(cod)(Cp)* has a ring that lies on the surface, and holds its Rh by only one carbon, so it's well on the way to splitting.", "Rh(cod)(Cp)* on the clean face has a ring that lies on the slab, and holds its Rh by only one carbon, so it's well on the way to splitting."]}, "run_times": ["a search for a fragment's layers with the learned potential PET-MAD (162 atoms): 3,652 s on 16 vCPUs (AMD EPYC).", "anneals by molecular dynamics, and relaxations with a learned potential, and not DFT (140 atoms): 106 s on one shared H100.", "relaxations with a learned potential, and not DFT (140 atoms): 1 s on one shared H100.", "rev-vdW-DF2 relaxation of a slab in our DFT code, 4 runs (140 atoms): 114 to 231 s each on 16 vCPUs (AMD EPYC).", "rev-vdW-DF2 single point on a slab in our DFT code, with a search for lower electronic states, 4 runs (140 to 171 atoms): 77 to 1,601 s each on 16 vCPUs (AMD EPYC, Intel Xeon).", "a search for a fragment's poses with the learned potential PET-MAD (151 atoms): 1,930 s on 16 vCPUs (Intel Xeon).", "a search for a step's saddles with the learned potential PET-MAD, 2 runs (151 to 171 atoms): 1,271 to 3,634 s each on 16 vCPUs (AMD EPYC, Intel Xeon).", "a search for a fragment's poses among spectators with the learned potential PET-MAD (171 atoms): 2,215 s on 16 vCPUs (AMD EPYC).", "rev-vdW-DF2 search for a saddle and its ends in our DFT code, with the learned potential PET-MAD choosing the steps (171 atoms): 6,091 s on 16 vCPUs (Intel Xeon).", "r²SCAN+rVV10 single point on a slab in our DFT code, with a search for lower electronic states, 2 runs (140 to 171 atoms): 224 to 314 s each on 16 vCPUs (AMD EPYC).", "optB88-vdW single point on a slab in our DFT code, with a search for lower electronic states, 2 runs (140 to 171 atoms): 86 to 161 s each on 16 vCPUs (AMD EPYC, Intel Xeon).", "RPBE single point on a slab in our DFT code, with a search for lower electronic states, 2 runs (140 to 171 atoms): 63 to 182 s each on 16 vCPUs (AMD EPYC, Intel Xeon).", "rev-vdW-DF2 force constants of an adsorbate by finite differences in our DFT code, 6 runs (171 atoms): 2,233 to 5,801 s each on 16 vCPUs (Intel Xeon)."]}